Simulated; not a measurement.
{"formula": "Co2NiPd6", "space_group": "C2/m", "property": "magnetic ground state among collinear orders", "method": {"name": "r²SCAN", "program": "dft", "known_error": "On metals of V to Ni other than oxides and halides in our tests, it told rightly whether a magnet has a net moment or is an antiferromagnet in 82 of 96, made strong magnets' net moments 14% too large on average, and gave moments to 13 of 22 that have no magnetic order. Its competing phases and elements may have used any of our builds. Put on one zero, their energies agreed within 0.13 meV per atom in nine of ten, but about one magnetic run in fifty ended in another state."}, "notes": ["The moments are spins alone, and a site's is that within a sphere whose radius is about 0.4 of its atom's shortest bond.", "A label such as Pd1 counts that element's sites, in the structure's order.", "Moments that are too large can reverse the polarisation's sign, as they do in iron.", "r²SCAN puts the magnetic metals Cr, Fe and Co too low in energy beside many of their compounds, so one that has been made can seem unstable, most of all where that element is among its competing phases.", "In our tests r²SCAN made most magnetic metals' net moments too large, a few by over half. A weak moment can be several times too large, and even a large one may not be real."], "caution": "Some of these results are doubtful; see the notes after them.", "structure": {"cell": {"a": 13.739, "b": 2.736, "c": 8.015, "beta": 123.79}, "sites": [["Co", "4i", 0.3286, 0, 0.6591], ["Ni", "2a", 0, 0, 0], ["Pd", "4i", 0.0057, 0, 0.3258], ["Pd", "4i", 0.331, 0, 0.3382], ["Pd", "4i", 0.338, 0, 0.9921]], "relaxed_in": "r²SCAN", "starting_structure": "a calculated one from the Alexandria database"}, "values": {"magnetic_order": "ferromagnetic", "kind_of_order_is_decided_in_this_method": true, "net_moment_μB_per_formula_unit": 7.07, "magnetisation_T": 0.66, "site_moments_μB": {"Co": 2.26, "Ni": 1.1, "Pd1": 0.3, "Pd2": 0.29, "Pd3": 0.29}, "spin_polarisation_at_fermi_level_percent": -65, "list_of_orders": [{"order": "spins opposed in none of the Co–Co pairs at 2.62 Å, none of the Co–Ni pairs at 2.78 Å and all at 6.46 Å", "energy_meV_per_magnetic_atom": -2.6}, {"order": "parallel spins", "energy_meV_per_magnetic_atom": 0}, {"order": "spins opposed in none of the Co–Co pairs at 2.62 Å, all of the Co–Ni pairs at 2.78 Å and none at 6.46 Å", "energy_meV_per_magnetic_atom": 54}, {"order": "Co opposed to Ni (spins opposed in none of the Co–Co pairs at 2.62 Å, all of the Co–Ni pairs at 2.78 Å and all at 6.46 Å)", "energy_meV_per_magnetic_atom": 80}, {"order": "spins opposed in all of the Co–Co pairs at 2.62 Å, none of the Co–Ni pairs at 2.78 Å and none at 6.46 Å", "energy_meV_per_magnetic_atom": 94}]}, "ground_state": {"method": "r²SCAN", "program": "dft", "energy_above_hull_meV_per_atom": 33}, "notes_on_the_results": {"notes": ["By their coarse meshes of k-points, the list's energies can be several meV off.", "The polarisation is averaged over about 0.1 eV, and is negative since it favours the minority spin.", "The crystal lies 33 meV per atom above another structure of this formula, one built by analogy with a form of Fe₂NiPd₆, in space group Fmmm.", "This is the lowest state found from 17 collinear starts. The list's distances and energies, per Co or Ni atom, are from rougher runs with fewer k-points, on the structure relaxed from parallel spins. With the two compared states relaxed and with the full k-points, the best other state lies 4.1 meV per Co or Ni atom higher. The list leaves out further states, from +77 up."]}}